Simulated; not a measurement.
{"formula": "YNiGa2Al4", "space_group": "P4/mmm", "property": "optical response and colour of a metal", "method": {"name": "r²SCAN", "program": "dft", "known_error": "In our tests on 21 metals, its reflectance near 633 nm missed the measured one by 4 percentage points in the median, but by 19 to 28 in copper, TiN and AuAl₂, and in an earlier test by 38 in VN."}, "notes": ["The spectrum is that of independent particles, without local fields or spin–orbit coupling. The free electrons' damping isn't calculated, but taken as 0.1 eV. The transitions between bands are smeared by 0.1 eV, and their lifetimes, which would smooth peaks and dips, are left out.", "A reflectance is a flat surface's at normal incidence, and the colour is that of its mirror reflection in daylight. They and ε are means over polarisations. The film is free-standing and has that mean ε, and the sunlight is AM1.5G. The sphere is far smaller than the wavelength, and a value for a range is a mean over photon energy. The dip is the lowest clear local minimum from 390 to 750 nm, and its place is only rough.", "The lowest plasmon is taken as the first energy at which ε₁ rises through zero with an ε₂ under 2, or under 5 if that zero is sharp. The strongest peak of energy loss can lie far higher. Over 8 eV ε₁ often grazes zero, so the plasmon can be many eV wide, and another zero could have counted. Its energy hasn't been tested against measurement."], "values": {"unscreened_plasma_energy_of_free_electrons_eV": 4.55, "least_unscreened_plasma_energy_over_polarisations_eV": 4.42, "polarisation_of_plasmon_and_onset": "none, as they are those of the mean ε", "lowest_plasmon_eV": 15.17, "interband_onset_eV": null, "reflectance_percent": {"450 nm": 53, "550 nm": 54, "633 nm": 52, "650 nm": 52}, "permittivity_at_633_nm": {"ε1": 4.8, "ε2": 22}, "dip_in_reflectance": {"wavelength_nm": 650, "reflectance_percent": 52}, "interband_ε2": {"0.5 eV": 38, "0.75 eV": 39, "1 eV": 36, "1.25 eV": 28, "1.5 eV": 24, "2 eV": 22, "3 eV": 21, "5 eV": 8.9}, "colour_CIELAB": {"L*": 78, "a*": -1, "b*": 0, "C*": 1}, "sunlight_absorbed_by_an_opaque_piece_percent": 42, "daylight_through_a_10_nm_film_percent": 20, "width_of_hyperbolic_range_eV": 0.0, "absorption_of_a_small_sphere_in_water_um2_per_um3": {"400 to 700 nm": 11, "700 to 1350 nm": 5.2}, "mean_interband_ε2_from_800_to_2500_nm": 33}, "structure": {"cell": {"a": 4.088, "c": 8.211}, "sites": [["Y", "1a", 0, 0, 0], ["Ni", "1b", 0, 0, 0.5], ["Ga", "2h", 0.5, 0.5, 0.1453], ["Al", "4i", 0, 0.5, 0.3375]], "relaxed_in": "r²SCAN", "starting_structure": "a guess, made by putting other elements into a known structure and scaling its cell"}, "ground_state": {"method": "r²SCAN", "program": "dft", "energy_above_hull_meV_per_atom": 0, "magnetic_order": "none"}, "notes_on_the_results": {"notes": ["The free electrons' plasma energy is 4.55 eV (4.6 across c and 4.4 along c). The mean ε₁ first rises through zero at 1.37 eV, but with an ε₂ of 26 that is too damped to count as a plasmon. The lowest zero that is sharp, or has little loss, is the plasmon at 15.17 eV.", "The mean ε₂ of the transitions between bands is already over 1 at 0.3 eV, the lowest energy that is looked at, so no onset is given. A clear window, in which it stays under 1 just above the plasmon, is looked for only where the plasmon lies under 5 eV.", "At 633 nm, depending on the polarisation, it reflects 50% across c and 55% along c, a contrast of 5 points.", "The absorption of a small sphere of it in water has no strong, clear peak between 0.5 and 5 eV, but rises to 52 μm² per μm³ by 5 eV. The sphere's plasmon needs ε₁ near −3.5 and a small ε₂.", "From 2.87 eV to 3.11 eV, ε₁ is negative for one polarisation and positive for another, and that is the widest of several such stretches. But to count as hyperbolic it has to be larger in size than ε₂ in both, and no such range is 0.05 eV wide. Within that stretch it comes nearest at 2.94 eV, where ε is 1.3 + 20i across c and −1.6 + 24i along c."]}, "run_times": {"this_property": ["r²SCAN single point with independent-particle optics (8 atoms, 432 k-points, 86 bands, k·p interpolation between the k-points): 54 s on 4 vCPUs (AMD EPYC)."]}}